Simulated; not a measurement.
{"formula": "FrFe2Se3", "space_group": "Cmcm", "property": "refractive index and optical absorption", "method": {"name": "r²SCAN+rVV10 by independent particles, moved to HSE06's gap, without excitons, local fields, phonons or spin–orbit coupling", "program": "dft", "known_error": "We have no test on magnets, and in our tests on 54 other crystals with direct gaps over 1.2 eV, it missed the refractive index measured below the gap by 3% on average."}, "notes": ["In a magnet one shift for all transitions is crude, and those within an ion's own shell, which colour many such crystals, are missing. Its magnetic order, with its orbitals, has less symmetry than the given structure, and so adds to any difference between polarisations. Domains, or warmth, would average that part out.", "HSE06 can open a false gap in a magnetic chalcogenide, pnictide or intermetallic compound of V, Cr, Fe, Co or Ni that is really a metal, or make a real gap far too wide: in one of our tests three times the measured one.", "The onsets share the error of HSE06's gap. In our tests on 44 magnetic insulators of 3d metals, HSE06 missed the measured gap, mostly an edge of absorption, by 0.7 eV on average, and was usually too wide.", "The remaining notes are on the crystal's structure and ground state.", "Nearly all the compounds of Fr from which the hull is built are copies of like elements' compounds, so a missing competing phase is likelier than usual.", "Without a U, the gap in r²SCAN+rVV10 of a compound with moments on an open d shell can be several times too narrow.", "r²SCAN+rVV10 can choose the wrong magnetic order, or give one to a crystal that really has none."], "caution": "Some of these results are doubtful; see the notes after them.", "values": {"refractive_index_at_long_wavelengths": 2.51, "electronic_permittivity": 6.32, "refractive_index_at_589_nm": 2.99, "refractive_index_at_589_nm_by_polarisation": {"along a": 3.1, "along b": 2.6, "along c": 3.22}, "birefringence_at_long_wavelengths": 0.371, "birefringence_at_589_nm": 0.627, "abbe_number": null, "onset_of_direct_absorption_at_1_per_μm_eV": 2.3, "onset_above_band_gap_eV": 0.13, "onset_of_direct_absorption_at_10_per_μm_eV": 2.39, "direct_absorption_at_589_nm_per_μm": 0, "efficiency_of_an_ideal_solar_cell_0.5_μm_thick_by_direct_absorption_percent": 15.4}, "structure": {"cell": {"a": 9.871, "b": 11.969, "c": 5.75}, "sites": [["Fr", "4c", 0, 0.1605, 0.25], ["Fe", "8e", 0.3638, 0, 0], ["Se", "4c", 0, 0.6213, 0.25], ["Se", "8g", 0.2343, 0.8885, 0.25]], "relaxed_in": "r²SCAN+rVV10", "starting_structure": "a guess, made by putting other elements into another crystal's structure, with its cell estimated from like compounds, by learned potentials and a fit to DFT's volumes"}, "ground_state": {"method": "r²SCAN+rVV10", "program": "dft", "energy_above_hull_meV_per_atom": 0, "magnetic_order": "antiferromagnetic"}, "notes_on_the_results": {"notes": ["Every transition is moved up by 0.91 eV, which makes the least direct gap 2.29 eV, as in HSE06. The band gap in HSE06 is 2.17 eV, and without phonons nothing is absorbed between the two.", "The transition across r²SCAN+rVV10's least direct gap is weak: its Kane energy 2|p|²/m is 0.17 eV, as a mean over polarisations (0.18 along a, 0.02 along b and 0.30 along c). That is summed over the 2 transitions within about 0.03 eV of the lowest. The first transition at that point whose mean Kane energy is 1 eV or more lies 2.86 eV higher.", "The polarisations' onsets lie close together: their spread, from where one reaches 1 per μm to where all do, is 0.03 eV.", "Up to 9 eV, the mean ε₂, smoothed by 0.1 eV, has peaks of 7.4 at 2.8 eV and 7.2 at 3.3 eV.", "The mean index rises by 0.4464 from 656 to 486 nm, for an Abbe number of 4.5, which doesn't count, since the crystal absorbs at or near those wavelengths.", "Sunlight (AM1.5G) offers 11.2 mA/cm² above the band gap of 2.17 eV, of which a film 500 nm thick on a mirror, with no reflection at its front, absorbs 9.0 by direct transitions. With only the radiative loss of a perfect absorber with that gap, a film's efficiency would be 15.4%.", "The order of its spins splits polarisations that the given structure makes alike, so the spread of the onsets is unsure, and the birefringence may owe something to that order."]}, "run_times": {"this_property": ["HSE06 single point with band energies (24 atoms, 9 k-points, bands at 3 k-points, spin-polarised): 68 s on 32 vCPUs (Intel Xeon).", "r²SCAN+rVV10 single point with independent-particle optics, 2 runs (24 atoms, 60 k-points, spin-polarised): 2.4 min (1 k-point for the optics, 77 empty bands) and 2.5 h (160 empty bands, k·p interpolation between the k-points) on 16 vCPUs (Intel Xeon).", "Together these used 41 vCPU-hours."]}}